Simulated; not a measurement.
{"formula": "Mg5PdIn2", "space_group": "I4/mmm", "property": "electric field gradients and quadrupole couplings", "method": {"name": "r²SCAN", "program": "our DFT code", "known_error": "In our tests on 74 crystals, 83 quadrupole couplings of various elements lay typically 10% from the measured ones, and within 25% four times in five, though small ones can be far off."}, "notes": ["The gradients are for atoms at rest. Vzz is the tensor's principal value of largest size. A coupling is the size of eQVzz/h, for the isotope's tabulated quadrupole moment Q (Stone, IAEA, INDC(NDS)-0833, 2021). A site's number counts its element's sites in the structure's order.", "Spin–orbit coupling is left out, which can move the gradients at and beside In. In our tests it moved some heavy elements' by next to nothing, and Bi's in Bi₂Se₃ by over half.", "The gradient at Pd is what is left of large parts that cancel. In our repeats of gradients over 0.3 × 10²¹ V/m² that passed our other checks, our DFT code's and VASP's sizes differed by over a quarter at 3 of 36 sites of Pd and 12 of 55 of Pt."], "caution": "Some of these results are doubtful; see the notes after them.", "structure": {"cell": {"a": 4.343, "c": 17.302}, "sites": [["Mg", "2a", 0, 0, 0], ["Mg", "8g", 0, 0.5, 0.1148], ["Pd", "2b", 0, 0, 0.5], ["In", "4e", 0, 0, 0.2468]], "relaxed_in": "r²SCAN", "starting_structure": "a calculated one from the Alexandria database"}, "values": {"sites": {"Mg1": {"Vzz_1e21_V_per_m2": 0.27, "asymmetry": 0.0, "isotope": "25Mg", "quadrupole_coupling_size_MHz": 1.28, "highest_NQR_line_MHz": 0.383}, "Mg2": {"Vzz_1e21_V_per_m2": -0.3, "asymmetry": 0.2, "isotope": "25Mg", "quadrupole_coupling_size_MHz": 1.45, "highest_NQR_line_MHz": 0.431}, "Pd": {"Vzz_1e21_V_per_m2": -2.68, "asymmetry": 0.0, "isotope": "105Pd", "quadrupole_coupling_size_MHz": 42.8, "highest_NQR_line_MHz": 12.8}, "In": {"Vzz_1e21_V_per_m2": -1.43, "asymmetry": 0.0, "Vzz_axis": "along c", "isotope": "115In", "quadrupole_coupling_size_MHz": 26.8, "highest_NQR_line_MHz": 4.46}}}, "ground_state": {"method": "r²SCAN", "program": "our DFT code", "energy_above_hull_meV_per_atom": 77, "magnetic_order": "none"}, "notes_on_the_results": {"notes": ["At In, a coarser mesh of k-points changes the gradient by 12%.", "By Löwdin's projections, In's p orbital along the axis of Vzz holds 1.22 electrons, and the two across it 0.83 each on average. These counts move charge from anions to cations, so they compare only between sites with like neighbours, and to about 0.03 electron. In our tests such counts followed large changes of a gradient, but not always those of about 10%.", "At Mg1, Mg2 and Pd, a coarser mesh of k-points may change the gradient by up to a quarter, or by 0.04 × 10²¹ V/m² where it is small."]}, "run_times": {"this_property": ["Our DFT code, r²SCAN single point with electric field gradients (8 atoms, 2,700 k-points): 10 s on 16 vCPUs (AMD EPYC).", "Our DFT code, r²SCAN single point with electric field gradients (8 atoms, 1,125 k-points): 14 s on 4 vCPUs (AMD EPYC).", "Our DFT code, r²SCAN single point (8 atoms, 512 k-points): 12 s on 4 vCPUs (AMD EPYC).", "Together these used 4.4 vCPU-minutes."]}}